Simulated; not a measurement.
{"material": "WSTe on Mo₀.₅W₀.₅S₂", "family": "stacked monolayers of transition-metal dichalcogenides", "design": {"first": "Mo0.5W0.5S2", "second": "WSTe"}, "what": "The band offsets of one monolayer on another. The barrier for an electron is the second sheet's conduction edge less the first's, and for a hole the first's valence edge less the second's. Where a sheet's two faces are of different elements, the one named last faces the other sheet. A polar sheet's free structure may be given either way up. No sheet's stability was tested. Structures are Cartesian, in Å.", "method": "Each free sheet is relaxed in r²SCAN+rVV10 within its structure type, after a rough relaxation in PBEsol. Its band edges against the vacuum are HSE06's, with r²SCAN's shift by spin–orbit coupling. A slightly strained common cell, relaxed in r²SCAN+rVV10, adds the dipole that joining makes. It stands for a twisted or incommensurate stack, on which the spacing and binding depend. The sheets' mixing of states and screening of each other are left out, as are excitons, and an alloy is one ordered cell. All is in VASP, without spin polarisation.", "check_against_measurements": {"summary": "Five measured barriers for electrons, all between dichalcogenides of Mo, W or Pt, were missed by 0.07 eV on average, and the difference between two that share a sheet by 0.13 eV, against 0.29 for predicting no change. Three are differences of excitons' energies that neglect their binding, so are probably too small (Baranowski 2017, Catanzaro 2023, Zhao 2024), one is converted from a valence offset (Li 2021, with Goryca 2019's gaps), and the only one from tunnelling spectra was missed by 0.26 eV (Zhang 2025). No polar sheet, no sheet of Zr, Hf or Pd, and no gap or binding energy was checked.", "properties": {"barrier for electrons": {"bar": "missed, with only five measured junctions and four independent changes, where it asks for six of each (their error in a change was 0.13 eV, against 0.29 for predicting none)", "least_change_taken_as_resolved": "0.3 eV"}}, "failed": {"barrier for holes": "an error in a change of 1.12 eV, against a bar of 0.35 and 1.07 for predicting no change, mostly through three doubtful measurements among nine"}}, "first": {"name": "Mo0.5W0.5S2", "formula": "MoWS4", "structure_type": "trigonal prisms, with the metals ordered in a 2×2 cell", "edges_against_the_facing_vacuum_eV": {"r2SCAN": {"valence": -6.015, "conduction": -4.175}, "HSE06": {"valence": -6.237, "conduction": -4.026}, "HSE06_with_spin_orbit_shift": {"valence": -6.098, "conduction": -4.047}}, "edges_in_this_cell's_zone": ["K", "K"], "gap_eV": 2.051, "least_direct_gap_eV": 2.051, "vacuum_rise_from_far_to_facing_side_eV": 0.0, "before_relaxing": {"symbols": ["S", "Mo", "S", "S", "Mo", "S", "S", "W", "S", "S", "W", "S"], "cell": [[6.3142, 0.0, 0.0], [-3.1571, 5.468258, 0.0], [0.0, 0.0, 17.153204]], "positions": [[-0.0, 1.822753, 7.0], [0.0, 0.0, 8.576602], [-0.0, 1.822753, 10.153204], [-1.57855, 4.556881, 7.0], [-1.57855, 2.734129, 8.576602], [-1.57855, 4.556881, 10.153204], [3.1571, 1.822753, 7.0], [3.1571, 0.0, 8.576602], [3.1571, 1.822753, 10.153204], [1.57855, 4.556881, 7.0], [1.57855, 2.734129, 8.576602], [1.57855, 4.556881, 10.153204]]}, "relaxed": {"symbols": ["S", "Mo", "S", "S", "Mo", "S", "S", "W", "S", "S", "W", "S"], "cell": [[6.349885, 0.000298, 0.0], [-3.174685, 5.498715, 0.0], [0.0, 0.0, 17.119215]], "positions": [[0.002468, 1.83433, 7.0], [0.004849, 0.0028, 8.559608], [0.002468, 1.83433, 10.119215], [-1.584874, 4.583688, 7.0], [-1.582493, 2.752157, 8.559608], [-1.584874, 4.583688, 10.119215], [3.172849, 1.831845, 7.001734], [-0.004997, 5.49583, 8.559608], [3.172849, 1.831845, 10.117481], [1.585507, 4.581203, 7.001734], [1.582345, 2.746472, 8.559608], [1.585507, 4.581203, 10.117481]]}}, "second": {"name": "WSTe", "formula": "WTeS", "structure_type": "trigonal prisms, like MoS₂", "edges_against_the_facing_vacuum_eV": {"r2SCAN": {"valence": -4.419, "conduction": -3.064}, "HSE06": {"valence": -4.64, "conduction": -2.903}, "HSE06_with_spin_orbit_shift": {"valence": -4.597, "conduction": -2.948}}, "edges_in_this_cell's_zone": ["0.06 Å⁻¹ from Γ", "K"], "gap_eV": 1.649, "least_direct_gap_eV": 1.746, "vacuum_rise_from_far_to_facing_side_eV": -1.481, "before_relaxing": {"symbols": ["S", "W", "Te"], "cell": [[3.1702, 0.0, 0.0], [-1.5851, 2.745474, 0.0], [0.0, 0.0, 17.635568]], "positions": [[0.0, 1.830316, 7.0], [0.0, 0.0, 8.583144], [0.0, 1.830316, 10.635568]]}, "relaxed": {"symbols": ["S", "W", "Te"], "cell": [[3.349885, 0.0, 0.0], [-1.674943, 2.901086, 0.0], [0.0, 0.0, 17.371237]], "positions": [[-0.0, 1.934057, 7.0], [-0.0, 0.0, 8.476005], [-0.0, 1.934057, 10.371237]]}}, "alignment": "type II, with electrons in Mo₀.₅W₀.₅S₂ and holes in WSTe, 0.66 eV apart", "barriers_from_first_into_second_eV": {"electron": 0.988, "hole": -1.389}, "stack": {"principal_strains": [[-0.0241, -0.0242], [0.0261, 0.026]], "spacing_A": 3.7, "rigid_binding_meV_per_A2": 18.24, "rise_of_second_sheet_by_the_dipole_eV": -0.112, "before_relaxing": {"symbols": ["S", "Mo", "S", "S", "Mo", "S", "S", "W", "S", "S", "W", "S", "S", "Mo", "S", "S", "Mo", "S", "S", "W", "S", "S", "W", "S", "S", "Mo", "S", "S", "Mo", "S", "S", "W", "S", "S", "W", "S", "S", "Mo", "S", "S", "Mo", "S", "S", "W", "S", "S", "W", "S", "S", "W", "Te", "S", "W", "Te", "S", "W", "Te", "S", "W", "Te", "S", "W", "Te", "S", "W", "Te", "S", "W", "Te", "S", "W", "Te", "S", "W", "Te", "S", "W", "Te", "S", "W", "Te", "S", "W", "Te", "S", "W", "Te"], "cell": [[12.392345, 0.0, 0.0], [6.196174, 10.732697, 0.0], [0.0, 0.0, 23.982452]], "positions": [[4.64713, 4.469273, 7.0], [3.098087, 5.360884, 8.559608], [4.64713, 4.469273, 10.119215], [7.745216, 4.469272, 7.0], [6.196173, 5.360884, 8.559608], [7.745216, 4.469272, 10.119215], [3.098086, 1.791239, 7.001734], [7.745216, 2.689095, 8.559608], [3.098086, 1.791239, 10.117481], [6.196173, 1.791238, 7.001734], [4.647129, 2.689096, 8.559608], [6.196173, 1.791238, 10.117481], [10.843303, 4.469273, 7.0], [9.29426, 5.360884, 8.559608], [10.843303, 4.469273, 10.119215], [13.941389, 4.469272, 7.0], [12.392346, 5.360884, 8.559608], [13.941389, 4.469272, 10.119215], [9.294259, 1.791239, 7.001734], [13.941389, 2.689095, 8.559608], [9.294259, 1.791239, 10.117481], [12.392345, 1.791238, 7.001734], [10.843302, 2.689096, 8.559608], [12.392345, 1.791238, 10.117481], [7.745217, 9.835621, 7.0], [6.196174, 10.727233, 8.559608], [7.745217, 9.835621, 10.119215], [10.843303, 9.835621, 7.0], [9.29426, 10.727233, 8.559608], [10.843303, 9.835621, 10.119215], [6.196173, 7.157587, 7.001734], [10.843303, 8.055443, 8.559608], [6.196173, 7.157587, 10.117481], [9.29426, 7.157586, 7.001734], [7.745216, 8.055444, 8.559608], [9.29426, 7.157586, 10.117481], [13.941389, 9.835621, 7.0], [12.392347, 10.727233, 8.559608], [13.941389, 9.835621, 10.119215], [17.039476, 9.835621, 7.0], [15.490432, 10.727233, 8.559608], [17.039476, 9.835621, 10.119215], [12.392346, 7.157587, 7.001734], [17.039475, 8.055443, 8.559608], [12.392346, 7.157587, 10.117481], [15.490432, 7.157586, 7.001734], [13.941389, 8.055444, 8.559608], [15.490432, 7.157586, 10.117481], [14.132232, 8.701119, 16.982452], [15.562118, 10.077105, 15.506447], [14.132232, 8.701119, 13.611215], [13.178975, 5.39875, 16.982452], [14.608861, 6.774737, 15.506447], [13.178975, 5.39875, 13.611215], [12.225717, 2.096382, 16.982452], [13.655603, 3.472368, 15.506447], [12.225717, 2.096382, 13.611215], [10.795831, 7.875526, 16.982452], [12.225718, 9.251513, 15.506447], [10.795831, 7.875526, 13.611215], [9.842574, 4.573158, 16.982452], [11.27246, 5.949144, 15.506447], [9.842574, 4.573158, 13.611215], [8.889316, 1.27079, 16.982452], [10.319202, 2.646776, 15.506447], [8.889316, 1.27079, 13.611215], [7.459431, 7.049934, 16.982452], [8.889317, 8.425921, 15.506447], [7.459431, 7.049934, 13.611215], [6.506173, 3.747566, 16.982452], [7.936059, 5.123552, 15.506447], [6.506173, 3.747566, 13.611215], [5.552915, 0.445198, 16.982452], [6.982802, 1.821184, 15.506447], [5.552915, 0.445198, 13.611215], [4.12303, 6.224342, 16.982452], [5.552916, 7.600329, 15.506447], [4.12303, 6.224342, 13.611215], [3.169772, 2.921974, 16.982452], [4.599658, 4.29796, 15.506447], [3.169772, 2.921974, 13.611215], [8.412688, 10.352303, 16.982452], [3.646401, 0.995592, 15.506447], [8.412688, 10.352303, 13.611215], [17.468633, 9.526711, 16.982452], [0.31, 0.17, 15.506447], [17.468633, 9.526711, 13.611215]]}, "relaxed": {"symbols": ["S", "Mo", "S", "S", "Mo", "S", "S", "W", "S", "S", "W", "S", "S", "Mo", "S", "S", "Mo", "S", "S", "W", "S", "S", "W", "S", "S", "Mo", "S", "S", "Mo", "S", "S", "W", "S", "S", "W", "S", "S", "Mo", "S", "S", "Mo", "S", "S", "W", "S", "S", "W", "S", "S", "W", "Te", "S", "W", "Te", "S", "W", "Te", "S", "W", "Te", "S", "W", "Te", "S", "W", "Te", "S", "W", "Te", "S", "W", "Te", "S", "W", "Te", "S", "W", "Te", "S", "W", "Te", "S", "W", "Te", "S", "W", "Te"], "cell": [[12.392345, 0.0, 0.0], [6.196174, 10.732697, 0.0], [0.0, 0.0, 24.187565]], "positions": [[4.647183, 4.471358, 7.002665], [3.098299, 5.361784, 8.589761], [4.646754, 4.47041, 10.179933], [7.745135, 4.471763, 7.00224], [6.195921, 5.361862, 8.590235], [7.747439, 4.472876, 10.178228], [3.098522, 1.788466, 7.002267], [7.74536, 2.688627, 8.587317], [3.097841, 1.785284, 10.174573], [6.196029, 1.788952, 7.002787], [4.647219, 2.687201, 8.588655], [6.19725, 1.790021, 10.176713], [10.843572, 4.472097, 7.001287], [9.295087, 5.362106, 8.589019], [10.847237, 4.47133, 10.174626], [13.941804, 4.471514, 7.001786], [12.393703, 5.362041, 8.588464], [13.942943, 4.468958, 10.176502], [9.293999, 1.789224, 7.001238], [13.942376, 2.686709, 8.585996], [9.296621, 1.791765, 10.170201], [12.392678, 1.788743, 7.000664], [10.844261, 2.688096, 8.58461], [12.393306, 1.786625, 10.167555], [7.74522, 9.837154, 7.000945], [6.195588, 10.727356, 8.584928], [7.742315, 9.835436, 10.17315], [10.843305, 9.837555, 7.002227], [9.293907, 10.726836, 8.588123], [10.842165, 9.836292, 10.178679], [6.195891, 7.154723, 7.002527], [10.843319, 8.053541, 8.588215], [6.193438, 7.156056, 10.17566], [9.294358, 7.154973, 7.002747], [7.744557, 8.052812, 8.587197], [9.294361, 7.15477, 10.176939], [13.940876, 9.838059, 7.001585], [12.391682, 10.728831, 8.589109], [13.940333, 9.84104, 10.17583], [17.039103, 9.837638, 7.0], [15.489555, 10.729441, 8.586047], [17.036557, 9.839913, 10.170318], [12.392372, 7.15521, 7.002832], [17.038318, 8.053938, 8.586749], [12.393119, 7.155791, 10.177418], [15.490082, 7.154951, 7.002622], [13.940898, 8.054668, 8.587805], [15.488231, 7.157095, 10.176343], [14.132308, 8.699998, 17.186852], [15.561938, 10.075955, 15.739898], [14.132891, 8.697777, 13.874977], [13.178015, 5.399159, 17.186879], [14.609209, 6.774076, 15.738806], [13.177475, 5.40022, 13.874806], [12.226441, 2.096005, 17.187565], [13.655636, 3.473739, 15.739529], [12.224262, 2.099232, 13.879843], [10.796025, 7.876065, 17.186558], [12.22578, 9.251319, 15.73808], [10.795997, 7.876346, 13.873146], [9.841863, 4.573501, 17.186851], [11.272347, 5.950282, 15.738549], [9.838879, 4.573803, 13.875807], [8.888478, 1.271178, 17.18748], [10.318117, 2.647528, 15.739982], [8.887112, 1.267997, 13.878321], [7.460405, 7.050112, 17.187435], [8.890137, 8.426405, 15.738695], [7.460976, 7.050093, 13.874315], [6.507474, 3.747502, 17.186762], [7.934925, 5.123968, 15.738857], [6.504441, 3.747217, 13.873306], [5.552715, 0.444993, 17.186796], [6.981754, 1.821612, 15.739398], [5.553343, 0.445307, 13.873977], [4.12341, 6.224751, 17.186737], [5.55422, 7.599553, 15.739307], [4.124492, 6.223202, 13.874216], [3.168605, 2.921984, 17.187303], [4.599882, 4.298089, 15.739049], [3.170293, 2.925611, 13.874649], [8.411807, 10.353294, 17.186937], [3.646564, 0.996879, 15.739088], [8.416178, 10.354979, 13.876534], [17.470034, 9.527574, 17.187305], [0.311567, 0.170359, 15.739016], [17.471094, 9.524508, 13.878815]]}}, "run_times": ["r²SCAN+rVV10 relaxation of a free sheet in VASP, on 5×5 k-points (12 atoms): 887 s on 16 vCPUs (AMD EPYC).", "r²SCAN and HSE06 bands of a free sheet in VASP, on 6×6 k-points (12 atoms): 373 s on 60 vCPUs (Intel Xeon).", "r²SCAN bands of a free sheet with spin–orbit coupling in VASP, on 6×6 k-points (12 atoms): 262 s on 60 vCPUs (Intel Xeon).", "r²SCAN+rVV10 relaxation of a free sheet in VASP, on 10×10 k-points (3 atoms): 247 s on 16 vCPUs (Intel Xeon).", "r²SCAN and HSE06 bands of a free sheet in VASP, on 18×18 k-points (3 atoms): 421 s on 16 vCPUs (AMD EPYC).", "r²SCAN bands of a free sheet with spin–orbit coupling in VASP, on 36×36 k-points (3 atoms): 406 s on 16 vCPUs (Intel Xeon).", "r²SCAN+rVV10 search for the stack's spacing in VASP, on 2×2 k-points (87 atoms): 1,119 s on 60 vCPUs (Intel Xeon).", "r²SCAN+rVV10 relaxation of the stack in VASP, on 2×2 k-points (87 atoms): 2,503 s on 60 vCPUs (AMD EPYC).", "r²SCAN+rVV10 energy and dipole of the stack in VASP, on 2×2 k-points (87 atoms): 570 s on 60 vCPUs (Intel Xeon).", "r²SCAN+rVV10 energy and dipole of the stack's lower sheet in VASP, on 2×2 k-points (48 atoms): 502 s on 60 vCPUs (AMD EPYC).", "r²SCAN+rVV10 energy and dipole of the stack's upper sheet in VASP, on 2×2 k-points (39 atoms): 423 s on 60 vCPUs (AMD EPYC)."]}